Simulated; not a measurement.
{"formula": "Co3O4", "space_group": "Fd-3m", "property": "effective masses", "method": {"name": "r²SCAN+U without spin–orbit coupling or phonons, as the bare bands' conductivity masses, averaged over each edge's carriers at 300 K", "program": "The DFT code and BoltzTraP2 26.3.1"}, "notes": ["The distance to the next band is the least at one k-point, among the states within 0.1 eV of the edge.", "The masses are averaged over magnetic domains.", "The moments are held in their order, which a real crystal may have lost at 300 K. Another order, even of nearly the same energy, can halve or double a heavy mass.", "These masses can depend strongly on the U, and with the same U two codes differed by a quarter in one of our tests. Real carriers in such a crystal may hop as small polarons, which are left out.", "The remaining notes are on the crystal's structure and ground state.", "In our tests on oxides, the gap in r²SCAN with a U missed measured ones by 0.5 eV on average, and was about as often too wide as too narrow.", "r²SCAN+U can choose the wrong magnetic order, or give one to a crystal that really has none."], "caution": "Some of these results are doubtful; see the notes after them.", "structure": {"origin_choice": 2, "cell": {"a": 8.085}, "sites": [["Co", "8a", 0.125, 0.125, 0.125], ["Co", "16d", 0.5, 0.5, 0.5], ["O", "32e", 0.2639, 0.2639, 0.2639]], "relaxed_in": "r²SCAN+U (U = 2.3 eV on Co)", "starting_structure": "a calculated one from the Materials Project"}, "values": {"electron_mass_mₑ": 1.1, "electron_density_of_states_mass_mₑ": 3.2, "effective_density_of_conduction_states_at_300_K_per_cm3": 1.4e+20, "distance_to_the_next_conduction_band_of_its_spin_eV": 0.0, "hole_mass_mₑ": 5.0, "hole_density_of_states_mass_mₑ": 11, "effective_density_of_valence_states_at_300_K_per_cm3": 9e+20, "distance_to_the_next_valence_band_of_its_spin_eV": 0.0}, "ground_state": {"method": "r²SCAN+U", "program": "dft", "energy_above_hull_meV_per_atom": 0, "magnetic_order": "antiferromagnetic"}, "notes_on_the_results": {"notes": ["The magnetic cell is twice as large as the crystal's primitive cell. That folds the bands, so the next band can be the same one, brought from another wavevector.", "The remaining notes are on the crystal's structure and ground state.", "The crystal's relaxation began in space group Imma with 14 atoms in the primitive cell, and ended within 0.03 Å of the higher symmetry of space group Fd-3m."], "on_the_method": {"known_error": "We have no test on magnets or on bands as narrow as its holes', whose masses depend strongly on the functional and the U, and whose real carriers often hop as small polarons."}}, "run_times": {"this_property": ["r²SCAN+U single point with band energies, 7 runs (28 atoms, 256 k-points, spin-polarised): from 20 s (bands at 28 k-points) to 68 s (bands at 160 k-points) on 16 vCPUs (AMD EPYC), summing to 6.8 min.", "BoltzTraP2, band interpolation and Boltzmann transport (28 atoms, 28 bands, 419 irreducible k-points): 11 s on 4 vCPUs (AMD EPYC).", "Together these used 1.8 vCPU-hours."]}}